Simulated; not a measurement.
{"formula": "NiCu4ZnAl2", "space_group": "P4/mmm", "property": "relaxed structure and formation energy", "method": {"name": "r²SCAN", "program": "dft", "known_error": "On alloys and other crystals with few anions or none in our tests, it missed measured formation enthalpies by 0.05 eV per atom and volumes by 1.5% on average. Its competing phases and elements may have used any of our builds. Put on one zero, their energies agreed within 0.13 meV per atom in nine of ten, but about one magnetic run in fifty ended in another state."}, "notes": ["The hull is built from a list of measured and predicted phases of these elements, in the same method. Most of those were relaxed by a learned potential and then loosely by DFT, which in a few left the potential's cell as it was.", "In our tests the cohesive energies of 22 transition metals missed by 0.4 eV per atom on average, and a compound carries its elements' errors in proportion.", "The states at the Fermi level are averaged over about 0.1 eV.", "A label such as Al1 counts that element's sites, in the structure's order.", "Our list of phases has no other structure of this formula, so none was compared."], "caution": "Some of these results are doubtful; see the notes after them.", "structure": {"cell": {"a": 3.651, "c": 7.278}, "sites": [["Ni", "1a", 0, 0, 0], ["Cu", "4i", 0, 0.5, 0.248], ["Zn", "1d", 0.5, 0.5, 0.5], ["Al", "1b", 0, 0, 0.5], ["Al", "1c", 0.5, 0.5, 0]], "relaxed_in": "r²SCAN", "before_relaxation": {"source": "a calculated one from the Open Quantum Materials Database", "space_group": "P4/mmm", "cell": {"a": 4.123, "c": 5.858}, "sites": [["Ni", "1a", 0, 0, 0], ["Cu", "4i", 0, 0.5, 0.2478], ["Zn", "1d", 0.5, 0.5, 0.5], ["Al", "1b", 0, 0, 0.5], ["Al", "1c", 0.5, 0.5, 0]]}}, "values": {"formation_energy_eV_per_atom": -0.209, "energy_above_hull_meV_per_atom": 87, "cohesive_energy_eV_per_atom": 3.82, "band_gap_eV": 0.0, "states_at_fermi_level_per_eV_per_atom": 0.36, "unenhanced_sommerfeld_coefficient_mJ_per_K2_per_mol_of_atoms": 0.84, "density_g_per_cm3": 7.4, "volume_Å3_per_atom": 12.13, "magnetic_order": "none", "dimensions_of_bonding": 3, "is_polar": false, "nearest_neighbours_Å": {"Cu–Al": 2.57, "Ni–Cu": 2.57, "Zn–Al": 2.58}, "neighbours": {"Ni": "8 Cu at 2.57 Å and 4 Al at 2.58 Å [cuboctahedron]", "Cu": "2 Ni at 2.57 Å, 4 Al (2 at 2.57 and 2 at 2.59 Å), 4 Cu at 2.58 Å and 2 Zn at 2.59 Å [cuboctahedron]", "Zn": "4 Al at 2.58 Å and 8 Cu at 2.59 Å [cuboctahedron]", "Al1": "4 Zn at 2.58 Å and 8 Cu at 2.59 Å [cuboctahedron]", "Al2": "8 Cu at 2.57 Å and 4 Ni at 2.58 Å [cuboctahedron]"}, "shortest_distances_of_other_pairs_Å": {"Ni–Ni": 3.65, "Zn–Zn": 3.65, "Al–Al": 3.65}, "lowest_mixture_of_other_formulas": [{"formula": "Cu10Al3", "space_group": "P6_3/m", "share_of_atoms": 0.542, "formation_energy_eV_per_atom": -0.188, "structure_is_by_analogy": true}, {"formula": "NiAl", "space_group": "Pm-3m", "share_of_atoms": 0.25, "formation_energy_eV_per_atom": -0.676, "structure_is_from": "the Materials Project"}, {"formula": "Cu5Zn8", "space_group": "I-43m", "share_of_atoms": 0.2, "formation_energy_eV_per_atom": -0.126, "structure_is_from": "the Materials Project"}, {"formula": "Cu3Zn", "space_group": "Pm-3m", "share_of_atoms": 0.009, "formation_energy_eV_per_atom": -0.076, "structure_is_by_analogy": true}], "energy_above_that_mixture_meV_per_atom": 87}, "notes_on_the_results": {"notes": ["DFT reaches this structure both by itself and after a learned potential has taken the relaxation's first steps. No distortion of lower symmetry was looked for, except any that an order of spins or orbitals brings, so the crystal may be unstable against one.", "The crystal's relaxation moved far from the starting structure.", "The formation energy is relative to ferromagnetic fcc Ni, fcc Cu, hcp Zn and fcc Al.", "No lower state came from starting with parallel or opposed spins."]}, "run_times": {"relaxation_and_ground_state": ["The learned potential PET-OMat, first guess at the structure, which DFT may not use (8 atoms): 7 s on 4 vCPUs (AMD EPYC).", "r²SCAN single point, 13 runs: from 9 s (8 atoms, 400 k-points, light settings) to 34 s (16 atoms, 192 k-points, spin-polarised, light settings) on 4 vCPUs (Intel Xeon), summing to 4.1 min.", "r²SCAN single point (16 atoms, 250 k-points, spin-polarised, light settings): 13 s on 16 vCPUs (Intel Xeon).", "r²SCAN relaxation, 5 runs (8 atoms): from 9 s (150 k-points, 2 steps) to 56 s (384 k-points, 15 steps) on 4 vCPUs (Intel Xeon), summing to 3.0 min.", "r²SCAN single point with band energies (8 atoms, 486 k-points, bands at 214 k-points): 29 s on 4 vCPUs (Intel Xeon).", "Together these used 34 vCPU-minutes."]}}